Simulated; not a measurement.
{"molecule": "Hf(NMe2)3(OEt)", "what": "The cross section and rate for the ionisation of tris(dimethylamido)(ethoxo)hafnium by electrons, with its polarisability, in the gas", "formula": "C8H23HfN3O", "ligands": {"NMe2": "dimethylamido", "OEt": "ethoxo"}, "about": "Each species is calculated as one molecule in vacuum, in its lowest form found. Molecules are chosen to fill series, and some have never been made.", "series": ["The ions of Hf(NMe2)3X, in the gas", "The ions of Hf(NMe2)ₙ(OEt), in the gas", "The ions of Hf(NMe2)₄₋ₙ(OEt)ₙ, in the gas"], "method": {"structure": "The lowest form found of the neutral, a singlet, from starts that the learned potential OrbMol-v2 proposed. It was relaxed in ωB97X-D3(BJ), in PySCF.", "cross_section": "The binary-encounter-Bethe (BEB) model of Kim and Rudd (Phys. Rev. A 50, 3954), a formula with no fitted constant, on the binding and kinetic energies of Hartree–Fock orbitals from PySCF 2.15.1. Those are in def2-TZVP. The level with the largest share (79%) of the orbital that ωB97X-D3(BJ)'s ion lacks is moved to ωB97M-V's vertical ionisation energy, as is any that lies above that, and the others keep Hartree–Fock's energies, which are often too deep. The rates depend strongly on those levels, so they're rougher than the peak. It's the total over all the ions that a collision gives, but leaves out excitation followed by autoionisation. Orbitals of like energies are listed together. Atoms beyond Ne have that basis uncontracted, and SBKJC core potentials, after Huo and Kim (Chem. Phys. Lett. 319, 576). Ionisation from those cores is left out.", "on_G₀W₀'s_levels": "The same sum, on ωB97X-D3(BJ)'s orbitals in that basis, with their binding energies from PySCF's G₀W₀ (density-fitted, by analytic continuation), and with no level moved. Each estimates a band of the photoelectron spectrum, without spin–orbit coupling, though beyond about 20 eV a real band often breaks up into satellites. Levels that DFT puts deeper than 40 eV only keep DFT's energies, and are marked so. A level's make-up is Löwdin's, in the free atoms' orbitals.", "dipole_and_polarisability": "ωB97M-V without its VV10 term, in PySCF, with all electrons in x2c-TZVPPall and diffuse functions. The polarisability is the electronic part alone, from the dipole in small static fields."}, "checks_against_measurements": ["On 1 measured peak cross section of a transition metal's compound, BEB on Hartree–Fock's levels is off by 0.30 Å² (2.0%), but that is too few to judge. BEB on G₀W₀'s levels is off by 9.7%.", "The rates, and the cross sections away from the peak, aren't checked.", "On 23 measured first photoelectron bands of transition metals' compounds (mostly closed shells), G₀W₀ is off by a mean of 0.25 eV (2.6%) and at most 0.7 eV, which passes the limit of 5% that was set beforehand. Their deeper levels aren't checked.", "On 16 measured polarisabilities (of hydrides, halides, three metallocenes and OsO4), ωB97M-V is off by a mean of 0.31 Å³ (3.6%), which passes the limit of 6% that was set beforehand, as do its trends. It had no case like this one, so this counts as unchecked."], "vertical_ionisation_energy_eV": {"ωB97M-V": 7.71, "PBE0-D3(BJ)": 7.3, "r²SCAN-D4": 6.98, "B2GP-PLYP-D3(BJ)": 7.67}, "Hartree–Fock_orbitals_[binding_eV,kinetic_eV,electrons]": [[9.0, 39.9, 2, "moved to the ionisation energy"], [9.2, 39.9, 4], [11.5, 49.2, 4], [12.3, 41.0, 6], [13.7, 33.7, 6], [14.2, 32.9, 4], [14.4, 27.4, 6], [15.6, 43.2, 2], [16.0, 33.7, 6], [16.6, 27.5, 8], [16.7, 29.7, 2], [16.9, 34.9, 2], [17.2, 30.4, 4], [22.2, 39.8, 8], [25.6, 36.7, 6], [27.0, 40.1, 2], [31.6, 47.0, 6], [35.1, 69.6, 2], [44.3, 42.9, 6], [80.7, 33.1, 2], [305.9, 436.0, 16], [422.1, 601.9, 6], [558.3, 794.4, 2]], "BEB_cross_section_Å²": {"8 eV": 0.0594, "10 eV": 0.717, "12 eV": 1.76, "15 eV": 4.44, "20 eV": 11.4, "30 eV": 22.2, "50 eV": 31.6, "70 eV": 34.0, "100 eV": 33.4, "200 eV": 26.8, "500 eV": 15.9, "1000 eV": 9.66}, "its_peak": {"eV": 78, "Å²": 34.1}, "BEB_rate_coefficient_for_Maxwellian_electrons_m³_per_s": {"kT = 2 eV": {"value": 1e-15, "with_the_methods'_highest_and_lowest_ionisation_energies": [1e-15, 1.4e-15]}, "kT = 3 eV": {"value": 7.1e-15, "with_the_methods'_highest_and_lowest_ionisation_energies": [7.1e-15, 8.2e-15]}, "kT = 5 eV": {"value": 4.3e-14, "with_the_methods'_highest_and_lowest_ionisation_energies": [4.3e-14, 4.6e-14]}, "kT = 10 eV": {"value": 2.3e-13, "with_the_methods'_highest_and_lowest_ionisation_energies": [2.3e-13, 2.3e-13]}}, "on_G₀W₀'s_levels": {"G₀W₀_levels_[binding_eV,kinetic_eV,electrons,make-up]": [[8.0, 41.5, 4, "67% N 2p"], [8.2, 40.9, 2, "63% N 2p"], [10.1, 51.9, 4, "54% O 2p"], [11.1, 42.4, 6, "40% N 2p, 21% C 2p"], [12.8, 34.0, 6, "52% C 2p, 33% H 1s"], [13.2, 33.1, 4, "48% C 2p, 36% H 1s"], [13.6, 28.0, 6, "59% C 2p, 38% H 1s"], [14.1, 42.4, 2, "54% C 2p, 30% O 2p"], [14.8, 34.2, 6, "49% C 2p, 27% N 2p"], [15.2, 28.3, 8, "51% C 2p, 24% H 1s"], [15.3, 31.1, 2, "48% C 2p, 23% H 1s"], [15.5, 34.9, 2, "44% C 2p"], [15.8, 29.2, 4, "50% C 2p, 22% H 1s"], [19.6, 40.8, 6, "32% H 1s, 23% C 2p"], [20.0, 41.1, 2, "30% H 1s, 30% C 2s"], [22.6, 37.9, 6, "48% C 2s, 31% H 1s"], [23.6, 41.7, 2, "50% C 2s, 26% H 1s"], [26.8, 47.6, 6, "41% N 2s, 27% C 2s"], [29.6, 69.4, 2, "60% O 2s"], [39.3, 42.7, 4, "96% Hf 5p"], [40.1, 42.9, 2, "94% Hf 5p", "DFT's"], [72.1, 33.5, 2, "96% Hf 5s", "DFT's"], [279.9, 435.5, 16, "99% C 1s", "DFT's"], [391.1, 601.4, 6, "100% N 1s", "DFT's"], [522.0, 793.8, 2, "100% O 1s", "DFT's"]], "BEB_cross_section_Å²": {"8 eV": 0.000894, "10 eV": 1.07, "12 eV": 2.76, "15 eV": 6.5, "20 eV": 15.1, "30 eV": 27.4, "50 eV": 37.3, "70 eV": 39.4, "100 eV": 38.3, "200 eV": 30.4, "500 eV": 17.8, "1000 eV": 10.8}, "its_peak": {"eV": 74, "Å²": 39.4}, "BEB_rate_coefficient_for_Maxwellian_electrons_m³_per_s": {"kT = 2 eV": 1.5e-15, "kT = 3 eV": 1e-14, "kT = 5 eV": 5.8e-14, "kT = 10 eV": 2.8e-13}, "agreement": "Its first level, at 8.00 eV, is 4% above ωB97M-V's vertical ionisation energy without its spin–orbit shift. Its peak is 16% above that on Hartree–Fock's levels, and its rate at kT = 3 eV is 42% above theirs."}, "in_ωB97M-V": {"dipole_moment_D": 0.56, "mean_polarisability_Å³": 26.4}, "atoms_in_ωB97X-D3(BJ)_Å": "Hf 0.000 0.000 0.000; C 1.052 -2.295 -1.517; N 1.387 -1.444 -0.391; C 2.665 -1.759 0.204; H 0.988 -3.363 -1.229; H 0.065 -2.018 -1.934; H 1.787 -2.213 -2.343; H 2.868 -1.081 1.048; H 3.497 -1.659 -0.522; H 2.695 -2.797 0.592; C 0.257 1.167 2.957; N 0.700 1.081 1.584; C 1.803 1.973 1.281; H -0.079 2.190 3.221; H 1.063 0.895 3.667; H -0.587 0.480 3.127; H 2.702 1.746 1.887; H 2.099 1.879 0.219; H 1.543 3.037 1.451; C -2.953 -0.127 0.558; N -1.742 -0.924 0.545; C -1.973 -2.312 0.880; H -2.732 0.920 0.281; H -3.428 -0.107 1.559; H -3.708 -0.501 -0.162; H -1.028 -2.877 0.844; H -2.684 -2.795 0.178; H -2.394 -2.427 1.899; C 0.952 0.955 -3.618; C -0.047 1.754 -2.791; O -0.282 1.158 -1.548; H 1.909 0.859 -3.079; H 1.145 1.443 -4.586; H 0.570 -0.060 -3.813; H 0.329 2.784 -2.639; H -1.004 1.843 -3.339", "run_times": ["ωB97X-D3(BJ) relaxations of a neutral species, with its vibrations, and its single points in four functionals and with spin–orbit coupling, and its ions at that structure, its Hartree–Fock orbitals and its dipole in small fields, in PySCF (36 atoms): 4,136 s on 16 vCPUs (AMD EPYC).", "ωB97X-D3(BJ) single points of a neutral and its cation, with the neutral's Hartree–Fock orbitals and G0W0 levels, in PySCF (36 atoms): 654 s on 32 vCPUs (AMD EPYC)."]}